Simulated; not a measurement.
{"formula": "Ta3AlC2", "space_group": "P6_3/mmc", "property": "Bader charges", "method": {"name": "r²SCAN, with Bader's analysis of the density", "program": "our DFT code", "known_error": "In our tests on over 100 crystals, our DFT code's and VASP's mean charges of an element differed by 0.01 e in the median, and by about 0.3 e at most, in perchlorates, where our DFT code's match a calculation with all the electrons."}, "notes": ["Sites are numbered by element in the order of the structure's list, and are given only where an element's atoms differ by 0.05 e or more.", "A Bader charge is not an oxidation state: in a salt it's usually smaller, and in an alloy it also counts how the atoms share the space.", "Our own script averages the atoms' charges, and gives any maximum of the density on a bond between two like atoms of a non-metal or metalloid to those atoms.", "Electrons between the atoms, as in an electride, count as an atom's unless the density has a maximum there.", "The values leave out spin–orbit coupling."], "structure": {"cell": {"a": 3.087, "c": 19.203}, "sites": [["Ta", "2a", 0, 0, 0], ["Ta", "4f", "1/3", "2/3", 0.1342], ["Al", "2b", 0, 0, 0.25], ["C", "4f", "1/3", "2/3", 0.5682]], "relaxed_in": "r²SCAN", "starting_structure": "a measured one from the Crystallography Open Database"}, "values": {"mean_charges_e": {"Ta": 1.33, "Al": -0.07, "C": -1.97}, "charges_of_unlike_sites_e": {"Ta1": 2.01, "Ta2": 1.0}, "mean_basin_volumes_Å3": {"Ta": 13.7, "Al": 16.3, "C": 11.0}}, "ground_state": {"method": "r²SCAN", "program": "our DFT code", "energy_above_hull_meV_per_atom": 0, "magnetic_order": "none"}, "run_times": {"this_property": ["Our DFT code, r²SCAN single point with Bader charges (12 atoms, 768 k-points): 25 s on 4 vCPUs (AMD EPYC)."]}}